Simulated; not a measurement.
{"formula": "Cr3Ir", "space_group": "Pm-3n", "property": "relaxed structure and ground state", "method": {"name": "PBE+D3", "program": "dft", "in_general": "The crystal is relaxed with density functional theory in a plane-wave PAW code, using PBE+D3, with spin. That is PBE, a GGA functional, with the D3(BJ) correction for dispersion forces. DFT starts from a learned potential's guess (PET-MAD or PET-OMat) where that lies near the starting structure, and from the starting structure too where the guess goes far. A few collinear magnetic orders are tried wherever a moment survives, and the relaxation keeps the starting symmetry unless such an order lowers it. All this is at 0 K, for perfectly ordered crystals, without zero-point energy, spin–orbit coupling or a Hubbard U."}, "values": {"volume_Å3_per_atom": 12.34, "density_g_per_cm3": 11.72, "formation_energy_eV_per_atom": -0.061, "band_gap_eV": 0.0, "magnetic_order": "antiferromagnetic", "net_spin_moment_μB_per_formula_unit": 0.0, "largest_atomic_spin_moment_μB": 0.85}, "structure": {"cell": {"a": 4.621}, "sites": [["Cr", "6c", 0.25, 0, 0.5], ["Ir", "2a", 0, 0, 0]], "relaxed_in": "PBE+D3", "starting_structure": "a measured one from the Crystallography Open Database", "before_relaxation": {"space_group": "Pm-3n", "cell": {"a": 4.685}, "sites": [["Cr", "6c", 0.25, 0, 0.5], ["Ir", "2a", 0, 0, 0]]}}, "measured": ["Measured at an unlisted temperature: a = 4.685 Å (Flükiger et al., Journal of Physics and Chemistry of Solids 32, 459, 1971; COD 1524369). The relaxed volume is 4.0% smaller."], "notes_on_the_results": {"notes": ["Relaxed Cr₃Ir: space group Pm-3n, 8 atoms in the primitive cell, 12.34 Å³ per atom, 11.72 g/cm³", "Neighbours: Cr has 10 Cr (2 at 2.31 and 8 at 2.83 Å) and 4 Ir at 2.58 Å. Ir has 12 Cr at 2.58 Å [icosahedron].", "Formation energy: −0.061 eV per atom, from antiferromagnetic bcc Cr (space group Im-3m) and fcc Ir (space group Fm-3m).", "Magnetism: antiferromagnetic, with no net moment. Spins are opposed in all of the Cr–Cr pairs at 2.31 Å and in half at 2.83 Å. The spins form alternating (111) layers, 1.3 Å apart. The moments within atomic spheres, whose radii are about 0.4 of each atom's shortest bond and so grow with it, are Cr ±0.85 μB. DFT often gives a metal weak moments that the real one lacks, so these may not be real.", "This is the lowest state found from 18 collinear starts. On the structure relaxed from parallel spins, rougher runs with fewer k-points give the states these energies in meV per Cr, by the share of Cr–Cr pairs that are opposed: this order (all at 2.30 Å, half at 2.82 Å and none at 4.60 Å), −4.9; all at 2.30 Å and none at 4.60 Å (0.5 μB on only 1/3 of the Cr), −0.5; no moments, 0. With each relaxed and with the full k-points, this state lies 7.6 meV per Cr below the state without moments.", "This order strains the crystal by up to 0.6%, which is averaged out in the structure above.", "Band gap (PBE+D3): none, so it is a metal. The density of states at the Fermi level, averaged over about 0.1 eV, is 1.23 per eV per atom."]}, "run_times": {"this_calculation": ["PBE+D3 single point, 24 runs: from 3 s (8 atoms, 5×5×5 k-mesh, spin-polarised) to 91 s (16 atoms, 250 k-points, spin-polarised, light settings) on 4 vCPUs, summing to 9.5 min.", "PBE+D3 relaxation, 2 runs (8 atoms, 500 k-points, 5 steps): 5 to 14 s each on 4 vCPUs (AMD EPYC).", "PBE+D3 relaxation, 4 runs (8 atoms, 500 k-points, spin-polarised): from 7 s (7 steps) to 29 s (5 steps) on 16 vCPUs (AMD EPYC), summing to 60 s.", "PBE+D3 single point with band energies (8 atoms, 1,024 k-points, bands at 226 k-points, spin-polarised): 25 s on 16 vCPUs (AMD EPYC).", "s-dftd3, D3 dispersion energies at several volumes (8 atoms): 1 s on 4 vCPUs (Intel Xeon).", "Together these used 62 vCPU-minutes."]}}